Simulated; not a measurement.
{"formula": "Nb2FeRuSb2", "space_group": "Pm", "property": "Mössbauer parameters", "of": {"nucleus": "121Sb"}, "method": {"name": "r²SCAN", "program": "dft", "known_error": "In our tests its isomer shifts missed 16 measured ones by 0.5 mm/s on average, and its quadrupole couplings missed 83 measured ones of various elements, three of them Sb's, by 10% in the median."}, "notes": ["The parameters are for atoms at rest. Velocities are for the γ ray of 37.13 keV. The coupling is eQVzz, for the ground level's tabulated quadrupole moment Q of −543 mb (Stone, IAEA, INDC(NDS)-0833, 2021). A site's number counts its element's sites in the structure's order.", "The isomer shift is against InSb, from the density at the nucleus by a straight line that is fitted to the measured shifts of 16 sites. In our tests that line put InSb itself at +0.47 mm/s, and not at zero. How well it ranks similar crystals hasn't been tested.", "Spin–orbit coupling is left out, which can move the gradients at and beside Sb. In our tests it moved some heavy elements' by next to nothing, and Bi's in Bi₂Se₃ by over half.", "The remaining notes are on the crystal's structure and ground state.", "r²SCAN puts the magnetic metals Cr, Fe and Co too low in energy beside many of their compounds, so one that has been made can seem unstable, most of all where that element is among its competing phases."], "caution": "The crystal's structure or ground state is in some doubt; see the notes after the results.", "structure": {"cell": {"a": 7.414, "b": 4.271, "c": 14.187, "beta": 99.87}, "sites": [["Nb", "1a", 0, 0, 0], ["Nb", "1a", 0.2429, 0, 0.7509], ["Nb", "1a", 0.4916, 0, 0.5025], ["Nb", "1a", 0.7459, 0, 0.2431], ["Nb", "1b", 0.0042, 0.5, 0.5035], ["Nb", "1b", 0.2452, 0.5, 0.2435], ["Nb", "1b", 0.4999, 0.5, 0.0033], ["Nb", "1b", 0.757, 0.5, 0.7548], ["Fe", "1a", 0.1857, 0, 0.5649], ["Fe", "1a", 0.6863, 0, 0.0624], ["Fe", "1a", 0.9395, 0, 0.8155], ["Fe", "1b", 0.1859, 0.5, 0.061], ["Ru", "1a", 0.4324, 0, 0.3092], ["Ru", "1b", 0.4364, 0.5, 0.8149], ["Ru", "1b", 0.6864, 0.5, 0.5661], ["Ru", "1b", 0.9355, 0.5, 0.3096], ["Sb", "1a", 0.1233, 0, 0.3799], ["Sb", "1a", 0.3708, 0, 0.1189], ["Sb", "1a", 0.6331, 0, 0.879], ["Sb", "1a", 0.8816, 0, 0.6299], ["Sb", "1b", 0.1191, 0.5, 0.878], ["Sb", "1b", 0.3658, 0.5, 0.6254], ["Sb", "1b", 0.6234, 0.5, 0.3759], ["Sb", "1b", 0.8724, 0.5, 0.1187]], "relaxed_in": "r²SCAN", "starting_structure": "a calculated one from the Open Quantum Materials Database"}, "values": {"sites": {"Sb1": {"isomer_shift_mm_per_s": 2.92, "quadrupole_coupling_mm_per_s": -1.09, "Vzz_1e21_V_per_m2": 2.48, "asymmetry": 0.02, "Vzz_axis": "towards a neighbouring Fe"}, "Sb2": {"isomer_shift_mm_per_s": 3.08, "quadrupole_coupling_mm_per_s": 0.75, "Vzz_1e21_V_per_m2": -1.72, "asymmetry": 0.52, "Vzz_axis": "towards a neighbouring Ru"}, "Sb3": {"isomer_shift_mm_per_s": 2.98, "quadrupole_coupling_mm_per_s": -0.51, "Vzz_1e21_V_per_m2": 1.15, "asymmetry": 0.37, "Vzz_axis": "at 83° to its shortest bond (to Fe)"}, "Sb4": {"isomer_shift_mm_per_s": 2.99, "quadrupole_coupling_mm_per_s": -0.66, "Vzz_1e21_V_per_m2": 1.51, "asymmetry": 0.23, "Vzz_axis": "at 48° to its shortest bond (to Fe)"}, "Sb5": {"isomer_shift_mm_per_s": 3.07, "quadrupole_coupling_mm_per_s": -0.67, "Vzz_1e21_V_per_m2": 1.52, "asymmetry": 0.7, "Vzz_axis": "along b"}, "Sb6": {"isomer_shift_mm_per_s": 3.01, "quadrupole_coupling_mm_per_s": 0.7, "Vzz_1e21_V_per_m2": -1.59, "asymmetry": 0.47, "Vzz_axis": "at 83° to its shortest bond (to Fe)"}, "Sb7": {"isomer_shift_mm_per_s": 2.83, "quadrupole_coupling_mm_per_s": -0.64, "Vzz_1e21_V_per_m2": 1.47, "asymmetry": 0.32, "Vzz_axis": "towards a neighbouring Ru"}, "Sb8": {"isomer_shift_mm_per_s": 3.07, "quadrupole_coupling_mm_per_s": 0.37, "Vzz_1e21_V_per_m2": -0.85, "asymmetry": 0.48, "Vzz_axis": "at 66° to its shortest bond (to Fe)"}}, "mean_isomer_shift_mm_per_s": 2.99}, "ground_state": {"method": "r²SCAN", "program": "dft", "energy_above_hull_meV_per_atom": 15, "magnetic_order": "none"}, "notes_on_the_results": {"notes": ["By Löwdin's projections, Sb1's valence shell holds 1.44 s and 3.54 p electrons, of which the p orbital along the axis of Vzz holds 1.17 electrons, and the two across it 1.18 each on average; Sb2's valence shell holds 1.44 s and 3.60 p electrons, of which the p orbital along the axis of Vzz holds 1.20 electrons, and the two across it 1.20 each on average; Sb6's valence shell holds 1.44 s and 3.57 p electrons, of which the p orbital along the axis of Vzz holds 1.19 electrons, and the two across it 1.19 each on average. These counts move charge from anions to cations, so they compare only between sites with like neighbours, and to about 0.03 electron. In our tests an imbalance of under 0.2 electron followed the gradient poorly. In a few test crystals an s electron was worth about −19 mm/s of shift, and a p electron +1.", "The remaining notes are on the crystal's structure and ground state.", "Without spin–orbit coupling, a narrow gap in r²SCAN of a compound of Sb, Te, Hg or Tl can be too wide as well as too narrow."]}, "run_times": {"this_property": ["r²SCAN single point with electric field gradients (24 atoms, 100 k-points): 57 s on 16 vCPUs (AMD EPYC).", "r²SCAN single point (24 atoms, 100 k-points): 68 s on 16 vCPUs (AMD EPYC).", "Together these used 33 vCPU-minutes."]}}